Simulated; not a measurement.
{"formula": "SrIrAuGa2", "space_group": "P4/nmm", "property": "plasma frequency and Fermi velocity", "method": {"name": "r²SCAN", "program": "The DFT code and BoltzTraP2 26.3.1", "known_error": "In our tests on 28 metals, its plasma frequencies missed the measured ones by 13% in the median and were mostly too high, most of all in the magnets Fe and FeSn, at 1.7 and 2.6 times the measured."}, "notes": ["BoltzTraP2 interpolated the bands from 252 irreducible k-points. The sums over the Fermi surface are at 300 K, without spin–orbit coupling. The plasma frequency is Drude's, unscreened. All electrons are taken to have one mean free path λ, which isn't calculated. Correlations that make electrons heavier are left out."], "values": {"plasma_frequency_eV": 4.66, "rms_fermi_velocity_1e5_m_per_s": 5.96, "resistivity_times_mean_free_path_1e-16_ohm_m2": 14.3, "lowest_plasma_frequency_eV": 3.8, "highest_plasma_frequency_eV": 5.03, "resistivity_times_mean_free_path_along_best_axis_1e-16_ohm_m2": 12.0, "resistivity_times_mean_free_path_along_worst_axis_1e-16_ohm_m2": 22.6}, "structure": {"origin_choice": 2, "cell": {"a": 4.484, "c": 10.068}, "sites": [["Sr", "2c", 0.25, 0.25, 0.2533], ["Ir", "2c", 0.25, 0.25, 0.6187], ["Au", "2a", 0.75, 0.25, 0], ["Ga", "2b", 0.75, 0.25, 0.5], ["Ga", "2c", 0.25, 0.25, 0.8617]], "relaxed_in": "r²SCAN", "starting_structure": "a calculated one from the Open Quantum Materials Database"}, "ground_state": {"method": "r²SCAN", "program": "dft", "energy_above_hull_meV_per_atom": 41, "magnetic_order": "none"}, "notes_on_the_results": {"notes": ["The plasma frequency is 5.03 eV in the ab plane and 3.80 along c, with a root mean square of 4.66. On their own k-mesh, these sums have 0.47 states per eV and atom at the Fermi level.", "The resistivity times λ is 12.0 × 10⁻¹⁶ Ω m² in the ab plane and 22.6 along c, with a harmonic mean of 14.3."]}, "run_times": {"this_property": ["r²SCAN single point with band energies (10 atoms, 216 k-points, bands at 50 k-points): 20 s on 4 vCPUs (AMD EPYC).", "r²SCAN single point with band energies, 4 runs (10 atoms, 216 k-points): from 12 s (bands at 115 k-points) to 28 s (bands at 320 k-points) on 16 vCPUs (AMD EPYC), summing to 83 s.", "BoltzTraP2, band interpolation and Boltzmann transport, 3 runs (10 atoms, 9 bands): from 4 s (50 irreducible k-points) to 6 s (115 irreducible k-points) on 4 vCPUs (AMD EPYC), summing to 15 s.", "Together these used 24 vCPU-minutes."]}}